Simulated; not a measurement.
{"formula": "Rb2SrNpO4", "space_group": "P2/m", "property": "magnetic ground state among collinear orders", "method": {"name": "r²SCAN+U (U = 1 eV on Np)", "program": "dft", "known_error": "Our tests don't give its error for the magnetic order of a compound of Np or Pu, and it can choose the wrong order, or give one to a crystal that really has none."}, "notes": ["The moments are spins alone, and a site's is that within a sphere whose radius is about 0.4 of its atom's shortest bond.", "The values with spin–orbit coupling rest on a further run, with no atom moved and the spins started along c. All the others leave it out. A small change in an actinide's spin doesn't show that the coupling matters little.", "The moments on neptunium are the spins alone, without the orbital moment, which opposes the spin and is usually as large or larger. The real moments on neptunium, and their order, may be quite different, or they may vanish.", "With spin–orbit coupling a gap in r²SCAN+U is usually too narrow, so it needn't be nearer the real one than the gap without."], "caution": "Some of these results are doubtful; see the notes after them.", "structure": {"cell": {"a": 6.327, "b": 3.639, "c": 6.849, "beta": 108.09}, "sites": [["Rb", "1a", 0, 0, 0], ["Rb", "1e", 0.5, 0.5, 0], ["Sr", "1f", 0, 0.5, 0.5], ["Np", "1g", 0.5, 0, 0.5], ["O", "2m", 0.2653, 0, 0.6784], ["O", "2n", 0.2939, 0.5, 0.3172]], "relaxed_in": "r²SCAN+U (U = 1 eV on Np)", "starting_structure": "a calculated one from the Alexandria database"}, "values": {"magnetic_order": "ferromagnetic", "kind_of_order_is_decided_in_this_method": false, "net_moment_μB_per_formula_unit": 3.0, "magnetisation_T": 0.23, "site_moments_μB": {"Np": 2.59}, "with_spin_orbit": {"sizes_of_spin_moments_μB": {"Np": 2.45}, "net_spin_moment_μB_per_formula_unit": 2.87}, "without_it_on_the_same_k_points": {"sizes_of_spin_moments_μB": {"Np": 2.59}, "net_spin_moment_μB_per_formula_unit": 3.0}, "list_of_orders": [{"order": "spins opposed in none of the Np–Np pairs at 3.64 Å, all at 6.33 Å and all at 6.85 Å", "energy_meV_per_magnetic_atom": -0.1}, {"order": "spins opposed in none of the Np–Np pairs at 3.64 Å, all at 6.33 Å and none at 6.85 Å", "energy_meV_per_magnetic_atom": -0.1}, {"order": "spins opposed in none of the Np–Np pairs at 3.64 Å, all at 6.33 Å and half at 6.85 Å", "energy_meV_per_magnetic_atom": 0.0}, {"order": "spins opposed in none of the Np–Np pairs at 3.64 Å, half at 6.33 Å and none at 6.85 Å", "energy_meV_per_magnetic_atom": 0.0}, {"order": "parallel spins", "energy_meV_per_magnetic_atom": 0}, {"order": "spins opposed in all of the Np–Np pairs at 3.64 Å, all at 6.33 Å and none at 6.85 Å", "energy_meV_per_magnetic_atom": 1.4}]}, "ground_state": {"method": "r²SCAN+U", "program": "dft", "energy_above_hull_meV_per_atom": 0}, "notes_on_the_results": {"notes": ["By their coarse meshes of k-points, the list's energies can be several meV off.", "The magnetic order is undecided, since the lowest states are too close to rank with confidence. One of them has opposed spins and no net moment, and the values are for another.", "This is the lowest state found from 14 collinear starts. The list's distances and energies, per Np, are from rougher runs with fewer k-points, on the structure relaxed from parallel spins. With the full k-points, and relaxed only where that promised a gain, the best other state lies within 0.1 meV per Np of it. The gap depends on the order: in r²SCAN+U and on the same k-points, another state, with opposed spins and no net moment, has a gap that is 0.14 eV wider. In the rougher runs, an opposed order at +1.5 meV per Np has a gap in r²SCAN+U that is 0.34 eV wider than parallel spins'. The list leaves out further states, from 0.0 up.", "The electrons with a U may settle in several states, and this is the lowest that a search found in this cell. A run that starts from free atoms' orbitals, with high parallel spins, ends instead in another insulating state. That lies 15 meV per atom above the lowest state that a search of the orbitals finds, with both on a starting guess that a learned potential had relaxed and DFT hadn't."]}}